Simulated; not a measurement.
{"formula": "Ba2LaSbO6", "space_group": "R-3", "property": "relaxed structure and formation energy", "method": {"name": "r²SCAN", "program": "dft", "known_error": "On oxides and halides in our tests, it missed measured formation enthalpies by 0.07 eV per atom and volumes by 1% on average. Its competing phases and elements may have used any of our builds. Put on one zero, their energies agreed within 0.13 meV per atom in nine of ten, but about one magnetic run in fifty ended in another state."}, "notes": ["A learned potential took the relaxation's first steps, and DFT finished it. No distortion of lower symmetry was looked for, except any that an order of spins or orbitals brings, so the crystal may be unstable against one.", "The values with spin–orbit coupling rest on a further run, with no atom moved. All the others leave it out.", "The hull is built from a list of measured and predicted phases of these elements, in the same method. Most of those were relaxed by a learned potential and then loosely by DFT, which in a few left the potential's cell as it was.", "The formation energy is relative to bcc Ba, double hcp La, rhombohedral Sb and O₂ molecules.", "The gap in r²SCAN is typically 20 to 30% too narrow, by our tests."], "structure": {"cell": {"a": 6.14, "c": 14.852}, "sites": [["Ba", "6c", 0, 0, 0.2517], ["La", "3a", 0, 0, 0], ["Sb", "3b", 0, 0, 0.5], ["O", "18f", 0.031, 0.4669, 0.2441]], "relaxed_in": "r²SCAN", "before_relaxation": {"source": "a calculated one from the Materials Project", "space_group": "R-3", "cell": {"a": 6.138, "c": 14.877}, "sites": [["Ba", "6c", 0, 0, 0.2514], ["La", "3a", 0, 0, 0], ["Sb", "3b", 0, 0, 0.5], ["O", "18f", 0.0297, 0.4729, 0.2439]]}}, "values": {"formation_energy_eV_per_atom": -2.863, "energy_above_hull_meV_per_atom": 0, "cohesive_energy_eV_per_atom": 5.62, "band_gap_eV": 4.91, "gap_is_direct": true, "least_direct_gap_eV": 4.91, "density_g_per_cm3": 6.49, "volume_Å3_per_atom": 16.16, "magnetic_order": "none", "formation_energy_with_spin_orbit_eV_per_atom": -2.859, "band_gap_with_spin_orbit_eV": 4.92, "least_direct_gap_with_spin_orbit_eV": 4.92, "dimensions_of_bonding": 3, "is_polar": false, "nearest_neighbours_Å": {"Sb–O": 2.0, "La–O": 2.37, "Ba–O": 2.78}, "neighbours": {"Ba": "12 O at 2.78 to 3.37 Å [distorted BaO₁₂ cuboctahedron]", "La": "6 O at 2.37 Å [LaO₆ octahedron]", "Sb": "6 O at 2.00 Å [SbO₆ octahedron]", "O": "1 Sb at 2.00 Å, 1 La at 2.37 Å and 4 Ba at 2.78 to 3.37 Å"}, "shortest_distances_of_other_pairs_Å": {"Ba–Sb": 3.69, "Ba–La": 3.74}, "lowest_mixture_of_other_formulas": [{"formula": "Ba5Sb2O10", "space_group": "Cmc2_1", "share_of_atoms": 0.68, "formation_energy_eV_per_atom": -2.533, "structure_is_by_analogy": true}, {"formula": "La3SbO7", "space_group": "Cmcm", "share_of_atoms": 0.22, "formation_energy_eV_per_atom": -3.158, "structure_is_from": "the Materials Project"}, {"formula": "La2O3", "space_group": "P-3m1", "share_of_atoms": 0.1, "formation_energy_eV_per_atom": -3.683, "structure_is_from": "the Materials Project"}], "energy_above_that_mixture_meV_per_atom": -77}, "notes_on_the_results": {"notes": ["Through its 12 O, Ba shares faces with 6 Ba, 4 La and 4 Sb, and corners with 12 Ba. Through its 6 O, La shares faces with 8 Ba, and corners with 6 Sb. Through its 6 O, Sb shares faces with 8 Ba, and corners with 6 La.", "Another structure of this formula, one from the Materials Project in space group P2_1/c, is level with the crystal, and has nearly the same volume.", "The relaxed crystal is itself among the listed phases, one from the Materials Project, and the Materials Project or the COD lists a sample in its space group.", "No moments survive from a start with parallel spins.", "The band gap is direct, at the zone-boundary point k = (0, 0.5, 1). Here k is in the reciprocal axes of the conventional cell."]}, "run_times": {"relaxation_and_ground_state": ["r²SCAN single point, 2 runs (10 atoms): 7 s (50 k-points) and 14 s (4×4×4 k-mesh, spin-polarised) on 4 vCPUs (AMD EPYC).", "r²SCAN single point (10 atoms, 6×6×6 k-mesh): 5 s on 16 vCPUs (AMD EPYC).", "r²SCAN relaxation (10 atoms, 4×4×4 k-mesh, 5 steps): 8 s on 4 vCPUs (Intel Xeon 6975P-C).", "r²SCAN single point with band energies, 2 runs (10 atoms, 4×4×4 k-mesh): 7 s (bands at 24 k-points) and 15 s (bands at 80 k-points) on 4 vCPUs (AMD EPYC).", "r²SCAN+SOC single point with band energies (10 atoms, 50 k-points, bands at 8 k-points): 16 s on 4 vCPUs (AMD EPYC).", "Together these used 5.8 vCPU-minutes."]}}